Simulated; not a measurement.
{"material": "amorphous Be₀.₈La₀.₂O₀.₆₇N₀.₂₉ on 4H-SiC", "family": "amorphous insulators on GaN and silicon carbide", "design": {"channel": "4H-SiC", "host": "Be", "guest": "La", "share": 0.2, "nitrogen": 0.3}, "what": "one cell of amorphous Be₀.₈La₀.₂O₀.₆₇N₀.₂₉", "formula": "Be56La14N20O47", "method": "Quenched from the melt with the learned potential PET-MAD, which also gave the vibrations, and relaxed with its cell in r²SCAN (our DFT code). The gap with vibrations is from one snapshot, so its difference from the gap at rest is noisy. A gap is at Γ. It passes over one filled level for every 20 anions, and up to as many empty ones that are spread over fewer than ten atoms. The optical permittivity is from r²SCAN in VASP.", "check_against_measurements": {"summary": "Barriers for holes were compared with 18 photoemission values from three groups, mostly of simple oxides on GaN. A change of insulator within one group's values was 0.63 eV off, against 1.03 eV for predicting no change, but among the metal oxides alone it was hardly better than predicting no change. Barriers for electrons failed the same check (1.6 eV off, no better than no change), and oxynitrides, the interface's own dipole and the other properties are unchecked.", "properties": {"barrier for holes": {"bar": "missed, with an error in a change of 0.63 eV, where 0.5 was allowed and predicting no change gives 1.03", "least_change_taken_as_resolved": "0.65 eV"}}, "failed": {"barrier for electrons": "an error in a change of 1.63 eV, against a bar of 0.50 and 1.60 for predicting no change"}}, "known_limit": "Against 12 measured cases on GaN and SiC, ten of this method's conduction edges were within about 0.8 eV, as often high as low. MgO's was about 3 eV too low, and that of an oxide of Al and Ti 1.5 eV too high. So a change in the barrier for electrons between insulators was no better than predicting none.", "caveats": ["By our own rule, a cell is partly crystallised if its cations' strongest Bragg peak is over half a perfect crystal's. Glassy ones have 0.15 to 0.4 of it, and some lie between.", "The hybrid's gaps of these glasses can miss those of real films by about 2 eV either way. Silica's is 9.9 eV against a measured 8.9 (Afanas'ev and Stesmans, 2000), and MgO's barriers on GaN are 2.3 eV for holes and 0.1 for electrons, against a measured 1.2 and 2.8 (Supardan and colleagues, 2019)."], "quench_ps": 14.4, "partly_crystallised": false, "density_g_cm3": 3.903, "optical_permittivity_zz": 3.742, "gap_ev": {"r2scan": 3.486, "hse06": 4.427, "dielectric_dependent_pbe0": 5.308, "dielectric_dependent_pbe0_with_vibrations": 5.079}, "cations": {"Be": {"anions_around": 3.393, "median_bond_angstrom": 1.626}, "La": {"anions_around": 6.786, "median_bond_angstrom": 2.523}}, "largest_force_left_ev_angstrom": 0.036, "structure_from_learned_potential": {"lattice_angstrom": [[11.425, 0.0, 0.0], [0.0, 11.425, 0.0], [0.0, 0.0, 11.425]], "sites_fractional": [["O", 0.3017, 0.8279, 0.6631], ["Be", 0.0402, 0.6564, 0.044], ["O", 0.5826, 0.8226, 0.8275], ["O", 0.1981, 0.4572, 0.0662], ["Be", 0.4137, 0.0386, 0.6158], ["O", 0.4444, 0.9964, 0.746], ["Be", 0.9893, 0.8725, 0.4322], ["Be", 0.8794, 0.0282, 0.0851], ["Be", 0.0737, 0.7254, 0.4806], ["O", 0.1551, 0.4333, 0.2757], ["Be", 0.2271, 0.3603, 0.1728], ["N", 0.4533, 0.1586, 0.1208], ["N", 0.6881, 0.4707, 0.403], ["O", 0.8155, 0.9193, 0.0146], ["Be", 0.6672, 0.0067, 0.2658], ["O", 0.6197, 0.3834, 0.876], ["Be", 0.3411, 0.9223, 0.9892], ["Be", 0.1045, 0.5694, 0.8433], ["Be", 0.6118, 0.5576, 0.3122], ["O", 0.5644, 0.6414, 0.5477], ["Be", 0.8431, 0.7963, 0.9616], ["O", 0.4548, 0.7722, 0.3149], ["Be", 0.5938, 0.7959, 0.3187], ["La", 0.8618, 0.4551, 0.5905], ["Be", 0.3134, 0.1333, 0.0836], ["N", 0.3372, 0.8174, 0.8877], ["La", 0.9286, 0.3992, 0.2605], ["O", 0.0171, 0.824, 0.5595], ["Be", 0.8938, 0.5838, 0.815], ["O", 0.1956, 0.8799, 0.1983], ["N", 0.7986, 0.0347, 0.2057], ["N", 0.213, 0.2164, 0.1399], ["Be", 0.4938, 0.3385, 0.8633], ["La", 0.2893, 0.1784, 0.831], ["O", 0.3309, 0.578, 0.9136], ["Be", 0.2105, 0.7566, 0.1445], ["La", 0.8467, 0.7965, 0.6672], ["Be", 0.6199, 0.512, 0.5204], ["Be", 0.3445, 0.4329, 0.5217], ["La", 0.1003, 0.0746, 0.224], ["Be", 0.1061, 0.3575, 0.7822], ["Be", 0.5064, 0.0455, 0.0559], ["O", 0.8078, 0.4767, 0.7858], ["Be", 0.0636, 0.4461, 0.0176], ["Be", 0.4113, 0.2961, 0.1005], ["Be", 0.6661, 0.7136, 0.4828], ["O", 0.6535, 0.8469, 0.4468], ["La", 0.4117, 0.9831, 0.3227], ["O", 0.5287, 0.7291, 0.0241], ["O", 0.2065, 0.9943, 0.7765], ["N", 0.8055, 0.7055, 0.8628], ["Be", 0.6035, 0.935, 0.5348], ["O", 0.5949, 0.0879, 0.3395], ["O", 0.7895, 0.6559, 0.5203], ["O", 0.24, 0.8798, 0.4246], ["Be", 0.5557, 0.9181, 0.7388], ["N", 0.6332, 0.8819, 0.1989], ["Be", 0.4089, 0.2442, 0.6157], ["Be", 0.3942, 0.4734, 0.2925], ["Be", 0.8694, 0.0644, 0.3262], ["Be", 0.2737, 0.6987, 0.9465], ["Be", 0.307, 0.2273, 0.2552], ["O", 0.4417, 0.9257, 0.0771], ["Be", 0.1833, 0.5457, 0.1863], ["O", 0.9958, 0.3379, 0.0662], ["O", 0.2696, 0.0365, 0.9962], ["O", 0.6639, 0.9488, 0.6596], ["O", 0.2803, 0.6532, 0.2015], ["La", 0.0799, 0.9379, 0.9211], ["O", 0.2813, 0.1489, 0.3617], ["La", 0.354, 0.6995, 0.5047], ["O", 0.9176, 0.7309, 0.0562], ["Be", 0.9787, 0.2375, 0.7753], ["Be", 0.2658, 0.7589, 0.7685], ["O", 0.453, 0.3369, 0.5273], ["N", 0.5001, 0.5492, 0.2326], ["N", 0.0905, 0.2428, 0.8649], ["La", 0.5547, 0.5282, 0.0309], ["O", 0.0583, 0.6003, 0.1712], ["Be", 0.4143, 0.6619, 0.2418], ["O", 0.2225, 0.3513, 0.5082], ["La", 0.8285, 0.7983, 0.2317], ["O", 0.6228, 0.4488, 0.6429], ["N", 0.4025, 0.3564, 0.9701], ["N", 0.316, 0.1418, 0.6027], ["O", 0.1842, 0.4638, 0.7965], ["O", 0.1489, 0.6376, 0.541], ["N", 0.7037, 0.2709, 0.1554], ["La", 0.8077, 0.3471, 0.9632], ["O", 0.5966, 0.6007, 0.7975], ["Be", 0.5357, 0.833, 0.1083], ["O", 0.9663, 0.6097, 0.6951], ["Be", 0.303, 0.4567, 0.9764], ["N", 0.8949, 0.205, 0.3277], ["Be", 0.5258, 0.5843, 0.6772], ["Be", 0.0537, 0.2184, 0.0063], ["La", 0.5691, 0.2933, 0.3251], ["O", 0.0207, 0.4115, 0.4585], ["N", 0.3739, 0.3487, 0.2318], ["O", 0.0222, 0.3304, 0.6751], ["Be", 0.7952, 0.1843, 0.22], ["O", 0.1601, 0.733, 0.0184], ["O", 0.6763, 0.6796, 0.3266], ["O", 0.1574, 0.6829, 0.7797], ["O", 0.3453, 0.5167, 0.4132], ["N", 0.0399, 0.7678, 0.3479], ["Be", 0.4795, 0.7858, 0.9102], ["Be", 0.0937, 0.645, 0.6623], ["O", 0.4748, 0.9691, 0.5203], ["Be", 0.3298, 0.9193, 0.7689], ["O", 0.9285, 0.9405, 0.7867], ["Be", 0.7026, 0.9721, 0.09], ["O", 0.8876, 0.5966, 0.314], ["Be", 0.2454, 0.2071, 0.4869], ["Be", 0.977, 0.1454, 0.4329], ["Be", 0.1526, 0.4256, 0.4108], ["N", 0.9953, 0.0864, 0.0446], ["N", 0.3938, 0.5216, 0.6646], ["N", 0.6361, 0.0689, 0.0077], ["Be", 0.6637, 0.7089, 0.8384], ["Be", 0.4873, 0.4017, 0.6505], ["La", 0.1542, 0.9896, 0.5796], ["N", 0.9625, 0.0023, 0.4086], ["Be", 0.6668, 0.476, 0.7788], ["N", 0.9983, 0.5517, 0.9376], ["Be", 0.1645, 0.836, 0.3229], ["Be", 0.7763, 0.5927, 0.3916], ["Be", 0.8582, 0.6119, 0.9926], ["O", 0.0871, 0.182, 0.5036], ["Be", 0.0841, 0.317, 0.5475], ["Be", 0.3106, 0.5223, 0.7785], ["O", 0.8502, 0.2128, 0.7976], ["Be", 0.6116, 0.1828, 0.0907], ["Be", 0.0081, 0.6476, 0.2859], ["La", 0.7573, 0.0461, 0.8357], ["O", 0.7692, 0.5291, 0.0509], ["O", 0.4528, 0.2914, 0.739]]}, "structure_after_r2scan": {"lattice_angstrom": [[11.287, 0.117, -0.143], [0.117, 11.598, -0.064], [-0.143, -0.064, 11.318]], "sites_fractional": [["O", 0.3023, 0.8258, 0.658], ["Be", 0.0484, 0.6637, 0.0246], ["O", 0.5854, 0.8194, 0.8257], ["O", 0.1977, 0.4621, 0.0663], ["Be", 0.4121, 0.0366, 0.6186], ["O", 0.4384, 0.9945, 0.7514], ["Be", 0.9694, 0.8795, 0.4373], ["Be", 0.878, 0.0187, 0.0958], ["Be", 0.0601, 0.7309, 0.475], ["O", 0.1457, 0.4457, 0.2757], ["Be", 0.22, 0.3641, 0.1751], ["N", 0.4196, 0.1536, 0.147], ["N", 0.6963, 0.4669, 0.4035], ["O", 0.8008, 0.9205, 0.0206], ["Be", 0.6724, 0.0031, 0.2785], ["O", 0.6215, 0.3895, 0.8781], ["Be", 0.3472, 0.9221, 0.9891], ["Be", 0.0938, 0.5577, 0.8209], ["Be", 0.6146, 0.5538, 0.3138], ["O", 0.5614, 0.6328, 0.5469], ["Be", 0.8603, 0.8227, 0.917], ["O", 0.4583, 0.7718, 0.3163], ["Be", 0.5994, 0.7967, 0.3283], ["La", 0.8609, 0.441, 0.5902], ["Be", 0.291, 0.1329, 0.0836], ["N", 0.3429, 0.8153, 0.8861], ["La", 0.9161, 0.3977, 0.2643], ["O", 0.0106, 0.8217, 0.5646], ["Be", 0.8971, 0.5842, 0.8027], ["O", 0.1699, 0.8753, 0.183], ["N", 0.7962, 0.0394, 0.2134], ["N", 0.1911, 0.2217, 0.1339], ["Be", 0.4972, 0.3337, 0.8624], ["La", 0.2952, 0.1734, 0.8277], ["O", 0.3456, 0.5742, 0.918], ["Be", 0.1896, 0.7431, 0.1439], ["La", 0.8309, 0.8091, 0.6551], ["Be", 0.6212, 0.5069, 0.5202], ["Be", 0.3467, 0.4333, 0.523], ["La", 0.0927, 0.085, 0.2439], ["Be", 0.1125, 0.3482, 0.7945], ["Be", 0.4962, 0.0592, 0.0766], ["O", 0.8077, 0.4809, 0.7816], ["Be", 0.0644, 0.4529, 0.0184], ["Be", 0.4038, 0.2933, 0.0976], ["Be", 0.6638, 0.7032, 0.4874], ["O", 0.6551, 0.8376, 0.4675], ["La", 0.409, 0.9848, 0.3211], ["O", 0.5353, 0.7333, 0.0299], ["O", 0.1988, 0.9884, 0.7758], ["N", 0.8099, 0.705, 0.8405], ["Be", 0.6008, 0.9345, 0.5425], ["O", 0.5975, 0.089, 0.3483], ["O", 0.7927, 0.6458, 0.5297], ["O", 0.2293, 0.891, 0.4102], ["Be", 0.5538, 0.9198, 0.7454], ["N", 0.6347, 0.8819, 0.2107], ["Be", 0.4152, 0.239, 0.6126], ["Be", 0.3925, 0.4755, 0.2884], ["Be", 0.8615, 0.0655, 0.3419], ["Be", 0.2877, 0.6948, 0.946], ["Be", 0.317, 0.2212, 0.2425], ["O", 0.445, 0.931, 0.0827], ["Be", 0.1822, 0.551, 0.1867], ["O", 0.9947, 0.3522, 0.073], ["O", 0.2711, 0.0354, 0.9918], ["O", 0.6603, 0.9591, 0.6695], ["O", 0.2818, 0.6544, 0.2078], ["La", 0.0878, 0.9336, 0.9455], ["O", 0.2826, 0.1536, 0.3563], ["La", 0.3494, 0.6989, 0.4915], ["O", 0.9417, 0.7563, 0.016], ["Be", 0.9842, 0.2333, 0.7842], ["Be", 0.2781, 0.7527, 0.7623], ["O", 0.4568, 0.3301, 0.5235], ["N", 0.5016, 0.5471, 0.2311], ["N", 0.0937, 0.2397, 0.8782], ["La", 0.5394, 0.529, 0.025], ["O", 0.0674, 0.6348, 0.1668], ["Be", 0.4178, 0.6634, 0.2405], ["O", 0.2243, 0.3536, 0.5067], ["La", 0.8055, 0.749, 0.1769], ["O", 0.6251, 0.4422, 0.641], ["N", 0.3996, 0.3449, 0.9647], ["N", 0.3176, 0.1419, 0.6015], ["O", 0.1952, 0.4483, 0.8192], ["O", 0.1425, 0.6361, 0.5172], ["N", 0.7274, 0.2818, 0.1511], ["La", 0.824, 0.3678, 0.9557], ["O", 0.5926, 0.5998, 0.7947], ["Be", 0.5357, 0.8362, 0.1161], ["O", 0.997, 0.5808, 0.702], ["Be", 0.2903, 0.4492, 0.9575], ["N", 0.8999, 0.2039, 0.3342], ["Be", 0.5189, 0.5794, 0.6742], ["Be", 0.0715, 0.2206, 0.028], ["La", 0.5625, 0.29, 0.3284], ["O", 0.0181, 0.4073, 0.4624], ["N", 0.3672, 0.353, 0.2272], ["O", 0.0316, 0.3211, 0.6805], ["Be", 0.8075, 0.1838, 0.2219], ["O", 0.171, 0.7258, 0.0046], ["O", 0.6758, 0.6752, 0.3358], ["O", 0.1944, 0.65, 0.7576], ["O", 0.3513, 0.5142, 0.4131], ["N", 0.0201, 0.7835, 0.3458], ["Be", 0.4867, 0.7852, 0.9113], ["Be", 0.1086, 0.6292, 0.6453], ["O", 0.4708, 0.9652, 0.5226], ["Be", 0.324, 0.9163, 0.7688], ["O", 0.9083, 0.9167, 0.8227], ["Be", 0.6986, 0.9756, 0.1011], ["O", 0.8933, 0.5951, 0.3141], ["Be", 0.2459, 0.2075, 0.4832], ["Be", 0.9723, 0.1481, 0.448], ["Be", 0.1477, 0.4293, 0.4117], ["N", 0.9918, 0.0843, 0.0578], ["N", 0.3918, 0.5114, 0.6612], ["N", 0.6235, 0.0767, 0.0185], ["Be", 0.6665, 0.705, 0.8286], ["Be", 0.491, 0.3948, 0.6494], ["La", 0.1498, 0.9889, 0.5775], ["N", 0.9448, 0.0112, 0.4435], ["Be", 0.6648, 0.4776, 0.7766], ["N", 0.9977, 0.553, 0.9321], ["Be", 0.1448, 0.8448, 0.3125], ["Be", 0.7838, 0.5935, 0.3963], ["Be", 0.8661, 0.6364, 0.9673], ["O", 0.094, 0.1836, 0.4994], ["Be", 0.0901, 0.316, 0.5493], ["Be", 0.3027, 0.5332, 0.7727], ["O", 0.8525, 0.2158, 0.8031], ["Be", 0.6561, 0.1888, 0.0848], ["Be", 0.0069, 0.6604, 0.2857], ["La", 0.7522, 0.0571, 0.8484], ["O", 0.7778, 0.5796, 0.0552], ["O", 0.466, 0.2831, 0.7359]]}, "run_times": ["r²SCAN and HSE06 on the channel's crystal in our DFT code (8 atoms): 8 s on 16 vCPUs (Intel Xeon).", "melt, quench and vibrations of the glass with PET-MAD, 6 runs (137 atoms): 2,754 to 4,425 s each on 4 vCPUs (AMD EPYC).", "r²SCAN relaxation of the glass in our DFT code, 6 runs (137 atoms): 261 to 776 s each on 16 vCPUs (Intel Xeon).", "levels of the glass in our DFT code, once with HSE06 and twice with dielectric-dependent PBE0, 6 runs (137 atoms): 295 to 473 s each on 16 vCPUs (Intel Xeon).", "melt and quench of the insulator on the channel with PET-MAD, 10 runs (306 atoms): 993 to 2,965 s each on 16 vCPUs (AMD EPYC, Intel Xeon).", "r²SCAN relaxation of the stack in our DFT code, 10 runs (402 atoms): 225 to 844 s each on 16 vCPUs (Intel Xeon)."]}